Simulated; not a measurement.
{"formula": "CaNiCrO(PO4)2", "space_group": "Pnma", "property": "Bader charges", "method": {"name": "r²SCAN+U (U = 2.4 eV on Ni and 1 eV on Cr), with Bader's analysis of the density", "program": "our DFT code", "known_error": "In our tests on over 100 crystals, our DFT code's and VASP's mean charges of an element differed by 0.01 e in the median, and by about 0.3 e at most, in perchlorates, where our DFT code's match a calculation with all the electrons."}, "notes": ["Sites are numbered by element in the order of the structure's list, and are given only where an element's atoms differ by 0.05 e or more.", "A Bader charge is not an oxidation state: in a salt it's usually smaller, and in an alloy it also counts how the atoms share the space.", "Our own script averages the atoms' charges, and gives any maximum of the density on a bond between two like atoms of a non-metal or metalloid to those atoms.", "The remaining notes are on the crystal's structure and ground state.", "In our tests on oxides, the gap in r²SCAN with a U missed measured ones by 0.5 eV on average, and was about as often too wide as too narrow.", "r²SCAN+U can choose the wrong magnetic order, or give one to a crystal that really has none."], "structure": {"cell": {"a": 13.992, "b": 6.394, "c": 7.418}, "sites": [["Ca", "4c", 0.2203, 0.25, 0.1281], ["Ni", "4a", 0, 0, 0], ["Cr", "4c", 0.115, 0.25, 0.6565], ["P", "4c", 0.3043, 0.25, 0.6039], ["P", "4c", 0.44, 0.25, 0.1509], ["O", "4c", 0.0139, 0.25, 0.4983], ["O", "4c", 0.0537, 0.25, 0.8538], ["O", "4c", 0.2252, 0.25, 0.4569], ["O", "4c", 0.2407, 0.25, 0.7781], ["O", "4c", 0.4928, 0.25, 0.3311], ["O", "8d", 0.1282, 0.561, 0.6383], ["O", "8d", 0.135, 0.5525, 0.0976]], "relaxed_in": "r²SCAN+U (U = 2.4 eV on Ni and 1 eV on Cr)", "starting_structure": "a calculated one from the Materials Project"}, "values": {"mean_charges_e": {"Ca": 1.68, "Ni": 1.42, "Cr": 2.11, "P": 3.89, "O": -1.44}, "charges_of_unlike_sites_e": {"O1": -1.46, "O2": -0.97, "O3": -1.52, "O4": -1.46, "O5": -1.51, "O6": -1.5, "O7": -1.54}, "mean_basin_volumes_Å3": {"Ca": 12.5, "Ni": 8.8, "Cr": 7.1, "P": 2.8, "O": 14.7}}, "ground_state": {"method": "r²SCAN+U", "program": "our DFT code", "energy_above_hull_meV_per_atom": 6, "magnetic_order": "ferrimagnetic"}, "run_times": {"this_property": ["Our DFT code, r²SCAN+U single point with Bader charges (56 atoms, 64 k-points, spin-polarised): 2.9 min on 16 vCPUs (AMD EPYC)."]}}